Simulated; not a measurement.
{"material": "amorphous Si₇₇B₂₃ oxynitride with 48% N", "nominal_atomic_percent": {"B": 9.13, "N": 28.95, "O": 31.37, "Si": 30.55}, "how_its_cells_were_made": "The learned potential PET-MAD-S 1.6 cooled 6 melts of about 101 atoms (starting temperature 4100 to 4400 K) at 110 to 120 K/ps, with its pressure corrected to DFT's, to 45% of their starting temperature, and then to 300 K in a few ps. VASP, in r²SCAN+rVV10 without spin, then relaxed each glass's atoms and volume at 0 K. Springs kept the hot anions from pairing. So fast a quench leaves more disorder than a real glass has, and the composition may really crystallise or unmix.", "caution": "Some of these results are doubtful; see the notes after them.", "cell": "Number 2 of 6. One cell's values scatter about the glass's.", "atoms_in_the_cell": {"B": 10, "N": 30, "O": 32, "Si": 31}, "structure": {"method": "A learned potential's quench, last relaxed in r²SCAN+rVV10 by our DFT code.", "cubic_cell_side_angstrom": 10.944, "positions_angstrom": {"B": [[0.08, 0.25, 7.19], [3.84, 9.21, 8.93], [10.28, 3.81, 3.56], [5.25, 2.01, 0.33], [5.92, 2.4, 2.8], [10.44, 2.02, 5.42], [1.71, 0.11, 3.25], [6.83, 5.8, 8.15], [4.4, 6.6, 5.05], [6.38, 1.09, 4.51]], "N": [[9.75, 2.69, 4.35], [4.18, 1.05, 0.39], [0.68, 2.65, 5.97], [8.06, 6.3, 8.77], [8.33, 0.51, 10.59], [9.79, 4.45, 7.38], [5.96, 1.66, 9.99], [10.8, 4.6, 0.7], [6.06, 9.87, 10.83], [10.01, 0.85, 6.25], [9.38, 4.87, 2.98], [1.5, 6.85, 0.42], [1.62, 1.3, 4.02], [1.84, 2.47, 1.46], [5.44, 6.18, 7.79], [1.14, 8.26, 5.83], [6.95, 4.41, 7.7], [8.78, 6.64, 0.65], [3.39, 8.6, 7.71], [7.53, 0.63, 7.8], [7.25, 2.89, 3.03], [7.85, 7.19, 3.17], [5.56, 2.84, 1.43], [5.27, 1.72, 4.0], [1.47, 10.93, 6.68], [5.25, 6.68, 4.13], [1.83, 4.21, 10.25], [7.64, 0.72, 4.72], [9.36, 1.17, 2.17], [3.84, 8.43, 10.22]], "O": [[10.8, 6.06, 9.37], [5.4, 7.88, 1.74], [4.2, 3.83, 8.47], [6.27, 5.37, 2.0], [10.6, 2.12, 10.77], [1.03, 9.92, 3.6], [8.12, 4.05, 0.63], [10.45, 7.96, 2.18], [6.3, 7.19, 10.42], [4.26, 10.51, 8.9], [2.56, 0.11, 2.19], [1.73, 3.95, 7.71], [8.09, 5.24, 5.36], [10.6, 10.51, 0.23], [4.94, 3.87, 5.87], [0.78, 5.52, 5.93], [10.79, 0.03, 8.52], [1.3, 9.06, 9.57], [7.99, 2.67, 6.21], [8.2, 9.27, 1.47], [1.87, 9.04, 1.16], [8.36, 8.74, 9.94], [3.22, 3.44, 3.82], [9.99, 6.95, 4.66], [1.85, 7.47, 3.25], [2.88, 6.09, 8.62], [3.11, 9.41, 5.06], [0.68, 3.91, 3.34], [3.55, 6.51, 6.05], [1.86, 0.55, 10.41], [3.39, 1.82, 5.99], [10.07, 7.19, 7.24]], "Si": [[5.28, 4.43, 7.38], [6.89, 3.92, 1.67], [5.35, 8.31, 0.17], [9.29, 5.07, 1.23], [6.17, 6.82, 2.76], [0.78, 5.55, 10.6], [1.84, 1.4, 5.74], [0.47, 4.14, 6.74], [2.58, 1.02, 0.87], [4.19, 2.76, 4.94], [7.43, 1.16, 9.32], [2.2, 8.28, 10.7], [8.85, 7.85, 1.91], [0.78, 3.21, 0.32], [8.25, 4.17, 6.61], [9.72, 0.93, 0.6], [5.05, 0.17, 10.19], [8.29, 1.08, 6.41], [8.77, 6.04, 4.1], [3.88, 6.93, 7.64], [7.92, 7.19, 10.2], [0.64, 10.53, 9.9], [1.8, 8.69, 4.32], [0.05, 6.99, 5.93], [7.79, 9.88, 0.01], [2.72, 4.46, 8.83], [1.85, 2.79, 3.16], [1.08, 7.78, 1.84], [9.67, 5.97, 8.22], [8.57, 1.83, 3.42], [2.3, 9.36, 6.53]]}}, "density": {"method": "The volume that VASP's r²SCAN+rVV10 gave after the learned potential's quench.", "known_error": "It was 4% from the measured density (root mean square) in 45 oxide glasses and dense films.", "g_per_cm3": 2.42}, "thermal_conductivity": {"method": "Calculated by the harmonic theory of Allen and Feldman, in r²SCAN+rVV10 without spin, by our plane-wave PAW DFT code. That relaxed the cell's atoms again at its volume, to 0.003 eV/Å, and found its force constants by perturbation theory, at 500 eV and Γ. They were interpolated to 4×4×4 wavevectors, with the long-ranged forces of the Born charges. A mode's diffusivity sums its couplings to the others by the heat flux, and we gave that sum's delta function a Gaussian's standard deviation of 1.8 meV, which is four spacings of the lower half of the modes. The modes have Bose–Einstein statistics, and the structure is frozen at every temperature. Anharmonicity, the long free paths of sound waves, any electrons' heat and a film's interfaces are left out.", "known_error": "It usually reads low, and it failed its check on films. For about 55 bulk oxide glasses at room temperature, it gave a median 0.8 of the measured value, and 0.65 to 1.1 for eight in ten. About a quarter of those were measured as diffusivities, which we multiplied by our own heat capacities. For 19 oxide and nitride films the median was 0.8 too, but that range was 0.5 to 1.6, and it predicted the changes between one laboratory's films no better than assuming none. In–Zn and In–Ga–Zn oxides read 0.45 to 0.75, and no oxide of Hf or Zr could be checked. Other temperatures are nearly unchecked, and the cold values can be much lower still, as Si₃N₄'s was at 100 K.", "at_300_k_w_per_m_k": 0.925, "along_x_y_and_z_at_300_k_w_per_m_k": [0.971, 0.789, 1.02], "by_temperature_w_per_m_k": {"100 K": 0.38, "150 K": 0.573, "200 K": 0.722, "250 K": 0.836, "300 K": 0.925, "400 K": 1.05, "500 K": 1.13, "600 K": 1.18}}, "dielectric_response": {"method": "Perturbation theory in r²SCAN+rVV10 by our DFT code, on a shifted 2×2×2 mesh, with the ions' part from the harmonic modes at Γ. One soft mode can dominate that part in a cell.", "known_error": "These weren't themselves checked against measurements. In 356 oxide cells both constants were a median 2% above those of a method in VASP, whose static constant erred by about 25% against measured oxides. That one was 1.6 to 1.8 times too high for five of nine films with much La or Zr, and only 0.4 to 0.6 of the four highest measured constants, those of Nb₂O₅, SrTa₂O₆, LaLuO₃ and a bismuth borate.", "electronic_dielectric_constant": 2.86, "static_dielectric_constant": 5.16, "mean_born_charges_e": {"B": 1.94, "N": -2.08, "O": -1.77, "Si": 3.21}}, "notes_on_the_results": {"caution": ["In this cell, as last relaxed in r²SCAN+rVV10 by our DFT code, boron has only two neighbours within 2 Å at 2 of 10 sites. The learned potential's fast quench often leaves such atoms, which a real glass needn't have. In r²SCAN+rVV10, cells with them typically have a harmonic mode at 1,800 to 2,100 cm⁻¹, which cells without them lack."]}, "run_times": ["r²SCAN+rVV10 relaxation, perturbation theory with a field and Allen–Feldman sums in our DFT code (103 atoms): 372 s on 16 vCPUs (AMD EPYC)."]}